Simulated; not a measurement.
{"property": "binding of a point defect to a dislocation", "host": "GaAs", "host_structure": "zinc-blende", "dislocation": "30° Shockley partial", "burgers_vector": "1/6⟨112⟩, 2.31 Å long", "line": "⟨110⟩", "glide_plane": "{111}", "core": "Ga core", "form": "glide set, with its core atoms paired along the line", "defect": "C in place of Ga", "series": ["Substitutes for Ga, and its vacancy, at the 30° Shockley partial (Ga core) in GaAs, by defect", "C in place of Ga at the dislocations of GaAs, by dislocation"], "definition": "The defect's energy in the perfect crystal less that at its best place found at the core, each over the same cell without it, so that a positive value means attraction. The defect is defined by the atoms added and removed, and may take any shape. The main value has the Fermi level at the middle of each method's own gap, and on each side the charge that HSE06 makes stable there, among those found. The cores' own bands keep their filling. The guest has left its site and is bonded to Ga, as when it changes places with a neighbour, both at the core and in the perfect crystal. No start had the guest and that neighbour far apart, which may be lower still.", "cell": "A periodic cell of 576 atoms, 16.0 Å long along the line, has two straight dislocations of opposite sign, joined by a ribbon of intrinsic stacking fault. Each lies 19 Å from the nearest other, and the cell was strained to cancel its mean stress, except along the line. The two cores are chemically unlike, and can carry opposite charges, which shifts each one's electrostatic potential. One dislocation takes the defect.", "method": "Plane-wave PAW DFT in our DFT code, at 0 K, with no vibrations or spin–orbit coupling. Every run has a cutoff of 330 eV (the middle of its fade, and below the program's default for many elements), with our DFT code's larger frozen core for As, and Gaussian smearing of 0.01 eV. r²SCAN relaxed the structures, at its own lattice. The values in HSE06 and a dielectric-dependent r²SCAN hybrid (8.6% exact exchange, which is 1/ε∞ in r²SCAN) are single points on those. Each supercell's energy follows our DFT code's search for lower electronic states, magnetic ones included. The reference is a perfect supercell of 576 atoms with the same length along the line. Forces are under 0.02 eV/Å, at the k-point (¼, ¼, ¼). Charged cells have Kumagai and Oba's correction, with r²SCAN's static permittivity (a mean of 13.7), and the two cells are aligned by the potential at the atoms farthest from the cores. A charge counts only where our own test finds its carriers bound to the defect, and not spread through the cell or along a core. A carrier that only a hybrid's own relaxation would trap is missed.", "search": "At the core the learned potential PET-MAD made 62 relaxations, from unlike sites and from random leaps. At each charge of the main search another learned potential relaxed 42 starts. DFT relaxed 23 structures: the lowest of those and some sites picked for their strain or bonding, and at other charges its own lowest and some with a bond opened, and some in which the guest had changed places with a neighbour, on selected bonds only. The perfect crystal was searched likewise, with 17 in DFT, some from such a change of places.", "known_errors": "This kind of calculation missed its small check against measurements. In Si, r²SCAN binds neutral O 44% and neutral B 90% more strongly than measured, and neutral Au 53% more weakly, though measurements average over sites. A weaker check of sites, mostly against images of nitride alloys, passed with 9 of 10: in eight cases in GaN, AlN and diamond (four from one experiment) r²SCAN puts the solute on the observed side of the core, as its size alone would, and in GaN it picks the dislocation that gathers more Al, but not the one that gathers more Mg. Binding energies in other hosts, and the charge levels, are unchecked. In 15 repeats, a cell with 1.8 times the atoms changed r²SCAN's binding by 0.025 eV (3%) on average, and by up to 0.08 eV (20%) for a charged dopant in GaAs. In 5, a longer line changed it by 0.016 eV (1%) on average. In 29 random cases, two searches from different seeds, one twice as wide and neither with exchanges of atoms, gave main values within 0.05 eV in 25. For a vacancy and an interstitial in SiC they differed by 0.6 and 0.7 eV (19 and 66%). In 6 cases the energy at some charge differed by over 0.1 eV, so the other charges and the levels are less sure. On 67 bindings in 14 semiconductors, r²SCAN in VASP differed by 0.024 eV (2%) on average, and at most by 0.18 eV (43%), for Cu in InP. That leaves out five in which VASP ended in another spin state, and those in which it gave no value. In 58 tests of r²SCAN, PBEsol and RPBE on small cells, these settings gave forces within 0.5% of those at 600 eV with the default cores.", "doubts": ["A charged defect's binding here includes the electrostatic potential of a charged line, which depends on the distance to the other core, and in a real crystal on its screening."], "charge": {"at_the_core": 1, "in_the_perfect_crystal": 1}, "binding_energy_eV": {"r²SCAN": 1.68, "HSE06": 1.75, "dielectric-dependent r²SCAN hybrid": 1.75}, "agreement": "All find attraction. They span 0.07 eV, or 4% of their mean size.", "by_charge": {"+1": {"r²SCAN at the core": "1 As + 3 Ga at 2.00–2.09 Å, 0.0 μB", "r²SCAN in the perfect crystal": "1 As + 3 Ga at 2.01–2.11 Å, 0.0 μB", "binding_eV": {"r²SCAN": 1.68, "HSE06": 1.75}}, "0": {"r²SCAN at the core": "1 As + 3 Ga at 1.99–2.10 Å, 1.0 μB", "r²SCAN in the perfect crystal": "1 As + 3 Ga at 2.06–2.08 Å, 1.0 μB", "binding_eV": {"r²SCAN": 1.23, "HSE06": 1.3}}, "−1": {"r²SCAN at the core": "1 As + 3 Ga at 1.99–2.09 Å, 0.0 μB", "r²SCAN in the perfect crystal": "3 Ga + 1 As at 2.04–2.06 Å, 0.0 μB", "binding_eV": {"r²SCAN": 1.06, "HSE06": 1.18}}, "−2": {"r²SCAN at the core": "not calculated", "r²SCAN in the perfect crystal": "3 Ga + 1 As at 2.02–2.03 Å, 1.0 μB, and metastable, as freeing carriers to a band gains 0.58 eV"}, "−3": {"r²SCAN at the core": "changes the other dislocation's bonds, probably by passing carriers to it", "r²SCAN in the perfect crystal": "leaves electrons in a band"}}, "charge_levels": {"about": "Transitions between the charges that count, in eV above the perfect crystal's valence edge, so with no shallow, hydrogen-like ones. HSE06 has only the charges that r²SCAN makes stable, or nearly so, in or near its gap, at the core or in the crystal. The core's are given only within the window in which the clean core stays neutral, as judged by the clean array's bands and by opening a bond to trap two carriers.", "r²SCAN": {"crystal's_gap": 0.96, "in_the_perfect_crystal": {"+1/0": 0.46, "0/−1": 0.79}, "window": [0.18, 0.88], "at_the_core": "none found", "binding_eV_with_the_Fermi_level_at_the_window's_ends": [1.68, 1.17]}, "HSE06": {"crystal's_gap": 1.36, "in_the_perfect_crystal": {"+1/0": 0.75, "0/−1": 1.06}, "window": [0.42, 1.27], "at_the_core": {"+1/−1": 1.19}, "binding_eV_with_the_Fermi_level_at_the_window's_ends": [1.75, 1.18]}}, "by_place": {"about": "r²SCAN's binding at each unlike place that it relaxed, with the charge +1 there and in the perfect crystal. In the crystal the guest has changed places with a neighbour, so a place where it has kept its site is omitted, unless that is the best. Where the guest has left its site, x and y are its own, and the volume is that site's.", "columns": ["x from the core's middle (Å)", "y", "the clean site's volume (% over the crystal's)", "nearest atoms", "binding (eV)"], "rows": [[0.1, 3.0, -0.4, "1 As + 3 Ga at 2.00–2.09 Å", 1.68], [-2.0, -0.2, -0.4, "1 As + 3 Ga at 1.99–2.11 Å", 1.53], [2.1, -0.2, -1.0, "1 As + 3 Ga at 1.98–2.13 Å", 1.46], [-1.9, -0.2, -1.0, "1 As + 3 Ga at 2.06–2.11 Å", 1.12], [2.0, -0.2, -0.4, "1 As + 3 Ga at 2.05–2.13 Å", 1.04]]}, "structures_in_r²SCAN": {"about": "Of the main states. Atoms are given in Å from the guest, with z along the line, and at the core y normal to {111}. The crystal's nearest neighbours are 2.45 Å apart. A Löwdin charge depends on its basis, and suits only a comparison of the two places.", "clean_core": {"period_ang": 8.02, "in_8.02_ang_of_line": {"rings_of_3_4_5_or_7_atoms": {"5": 3}, "atoms_without_their_four_usual_neighbours": {"Ga bonded to 3 As and 1 Ga": 2}}, "shortest_and_longest_bonds_ang": {"Ga–As": [2.41, 2.56], "Ga–Ga": [2.48, 2.48]}, "least_and_greatest_bond_angle_deg": [88, 129]}, "at_the_core": {"ang_from_the_core's_middle": 3.0, "side": "the extra half-plane's (compressed)", "clean_site's_Voronoi_volume_percent_over_the_crystal's": -0.4, "clean_site's_neighbours": {"As": 3, "Ga": 1}, "electron's_potential_energy_at_the_clean_site_over_the_far_atoms'_eV": 0.65, "nearest_atoms": "1 As + 3 Ga at 2.00–2.09 Å", "ang_off_its_site": 2.39, "host_atoms_that_moved_over_0.3_bonds": 1, "Lowdin_charge_e": -0.7, "moment_added_to_the_cell_muB": 0.0, "charge_correction_eV": 0.06, "shape": "The guest has left its site and is bonded to Ga, as when it changes places with a neighbour. The clean site is the one that it has left.", "atoms": ["C 0.00 0.00 0.00", "As 0.04 -1.92 0.58", "Ga -0.92 0.60 -1.73", "Ga 1.95 0.67 -0.17", "Ga -0.96 0.80 1.67", "As 3.36 -0.06 1.71", "As -3.29 -0.04 -1.86", "As 1.95 -3.24 -0.44", "As -2.04 -3.24 0.21", "As 0.02 0.13 3.84", "As -1.08 3.10 -2.01", "As -3.28 -0.04 2.08", "As 2.28 3.14 -0.19", "As -1.11 3.23 1.90", "As 3.32 -0.02 -2.20", "As 0.03 0.01 -4.00", "Ga 0.08 -2.22 3.37"]}, "in_the_perfect_crystal": {"nearest_atoms": "1 As + 3 Ga at 2.01–2.11 Å", "ang_off_its_site": 2.38, "host_atoms_that_moved_over_0.3_bonds": 1, "Lowdin_charge_e": -0.68, "moment_added_to_the_cell_muB": 0.0, "charge_correction_eV": 0.06, "shape": "The guest has left its site and is bonded to Ga, as when it changes places with a neighbour.", "atoms": ["C 0.00 0.00 0.00", "As 0.00 -2.01 0.00", "Ga 1.98 0.74 0.00", "Ga -0.99 0.74 -1.72", "Ga -0.99 0.74 1.72", "As 1.14 -3.11 1.98", "As -2.28 -3.11 0.00", "As 1.14 -3.11 -1.98", "As -3.39 0.10 1.97", "As -3.39 0.10 -1.97", "As 3.40 0.11 1.95", "As 3.40 0.11 -1.96", "As -0.01 0.11 3.93", "As -0.01 0.11 -3.93", "As -1.12 3.24 1.95", "As -1.12 3.24 -1.95", "As 2.25 3.24 0.00"]}}, "run_times": ["r²SCAN relaxation of the host alone in the dipole's cell, with a search for lower electronic states, in our DFT code (576 atoms): 48 s on one H200.", "a search of a defect's sites and shapes, with the learned potential PET-MAD, 2 runs (576 atoms): 302 to 312 s each on 16 vCPUs (AMD EPYC).", "r²SCAN relaxation of the defect in the dipole's cell, with a search for lower electronic states, in our DFT code, 23 runs (576 atoms): 45 to 136 s each on one H100.", "relaxations with a learned potential, and not DFT, 9 runs (576 atoms): 2 to 21 s each on one shared H100.", "r²SCAN relaxation of the host after the guest has left, in the dipole's cell, with a search for lower electronic states, in our DFT code, 3 runs (576 atoms): 50 to 51 s each on one H100.", "HSE06 single point of the defect in the dipole's cell, with a search for lower electronic states, in our DFT code, 3 runs (576 atoms): 94 to 112 s each on one H100.", "HSE06 single point of the host alone in the dipole's cell, with a search for lower electronic states, in our DFT code (576 atoms): 93 s on one H100.", "r²SCAN relaxation of carriers that the clean core traps, in the dipole's cell, with a search for lower electronic states, in our DFT code, 2 runs (576 atoms): 45 to 261 s each on one H200.", "HSE06 single point of carriers that the clean core traps, in the dipole's cell, with a search for lower electronic states, in our DFT code (576 atoms): 93 s on one H200.", "dielectric-dependent r²SCAN hybrid single point of the defect in the dipole's cell, with a search for lower electronic states, in our DFT code (576 atoms): 124 s on one H100.", "dielectric-dependent r²SCAN hybrid single point of the host alone in the dipole's cell, with a search for lower electronic states, in our DFT code (576 atoms): 113 s on one H200.", "r²SCAN relaxation of the host alone in the perfect supercell, with a search for lower electronic states, in our DFT code (576 atoms): 41 s on one H100.", "r²SCAN relaxation of the defect in the perfect supercell, with a search for lower electronic states, in our DFT code, 7 runs (576 atoms): 44 to 136 s each on one H200.", "r²SCAN relaxation of the defect in the perfect supercell, with a search for lower electronic states, in our DFT code, 10 runs (576 atoms): 45 to 163 s each on one H100.", "HSE06 single point of the defect in the perfect supercell, with a search for lower electronic states, in our DFT code, 3 runs (576 atoms): 92 to 110 s each on one H100.", "HSE06 single point of the host alone in the perfect supercell, with a search for lower electronic states, in our DFT code (576 atoms): 87 s on one H200.", "dielectric-dependent r²SCAN hybrid single point of the defect in the perfect supercell, with a search for lower electronic states, in our DFT code (576 atoms): 124 s on one H100.", "dielectric-dependent r²SCAN hybrid single point of the host alone in the perfect supercell, with a search for lower electronic states, in our DFT code (576 atoms): 114 s on one H200."]}